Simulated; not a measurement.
{"formula": "Rb6AmO6", "space_group": "R-3", "property": "electric field gradients and quadrupole couplings", "method": {"name": "r²SCAN", "program": "dft", "known_error": "In our tests on 74 crystals, none a known magnet or with a U, 83 quadrupole couplings lay typically 10% from the measured ones, but small ones can be far off, and in four salts with nearly degenerate d orbitals Fe's Mössbauer splittings were mostly 1.6 to 3 times too large."}, "notes": ["The gradients are for atoms at rest. Vzz is the tensor's principal value of largest size. A coupling is the size of eQVzz/h, for the isotope's tabulated quadrupole moment Q (Stone, IAEA, INDC(NDS)-0833, 2021).", "Spin–orbit coupling is left out, which can move the gradients at and beside Am. In our tests it moved some heavy elements' by next to nothing, and Bi's in Bi₂Se₃ by over half.", "The remaining notes are on the crystal's structure and ground state.", "Nearly all the compounds of Am from which the hull is built are copies of like elements' compounds, so a missing competing phase is likelier than usual.", "A partly filled 5f shell has several states in r²SCAN, and a calculation can end in one that is up to 0.1 eV per atom above the lowest, with another gap and another ranking of the magnetic orders. In our tests against measurement, r²SCAN bound trivalent americium too weakly, by about 0.8 eV for each Am atom, and tetravalent by 0.4. So it can make americium divalent where it really isn't.", "r²SCAN puts the filled 5f levels of americium too high and the empty ones too low, so the real gap may be much wider than r²SCAN's, as it was by 1.5 to 2 eV in our tests of three dioxides.", "r²SCAN can choose the wrong magnetic order, or give one to a crystal that really has none."], "caution": "Some of these results are doubtful; see the notes after them.", "structure": {"cell": {"a": 10.466, "c": 8.835}, "sites": [["Rb", "18f", 0.0473, 0.2549, 0.6661], ["Am", "3a", 0, 0, 0], ["O", "18f", 0.0343, 0.1791, 0.1379]], "relaxed_in": "r²SCAN", "starting_structure": "a guess, made by putting other elements into another crystal's structure, with its cell estimated from like compounds, by learned potentials and a fit to DFT's volumes"}, "values": {"sites": {"Rb": {"Vzz_1e21_V_per_m2": -11.5, "asymmetry": 0.76, "Vzz_axis": "at 57° to its shortest bond (to O)", "isotope": "87Rb", "quadrupole_coupling_size_MHz": 37.1, "highest_NQR_line_MHz": 20.3}, "Am": {"Vzz_1e21_V_per_m2": null}, "O": {"Vzz_1e21_V_per_m2": 5.85, "asymmetry": 0.3, "isotope": "17O", "quadrupole_coupling_size_MHz": 3.62, "highest_NQR_line_MHz": 1.07}}}, "ground_state": {"method": "r²SCAN", "program": "dft", "energy_above_hull_meV_per_atom": 0, "magnetic_order": "ferromagnetic", "kind_of_order_is_decided_in_this_method": false}, "notes_on_the_results": {"notes": ["In 10²¹ V/m², Vzz comes out as +11.2 (asymmetry 0.99) at Am. That isn't given as a value, since the f shell may be partly filled, and this calculation can't be relied on for which of its orbitals are filled.", "The gradients are those of the magnetic state, whose order, uneven filling of the orbitals or slight distortion can give a site a gradient or an asymmetry that the structure's symmetry forbids. Where it makes a site's atoms differ, the largest is given. Vzz runs from −11.5 to −11.0 at Rb and from +5.18 to +5.85 at O. An NQR line leaves out the hyperfine field of that order, which would split it.", "Where the asymmetry is near 1, Vzz's sign and axis say little.", "The remaining notes are on the crystal's structure and ground state.", "The ground state's moments on americium are the spins alone, without the orbital moments that spin–orbit coupling brings. The real moments on americium, and their order, may be quite different, or they may vanish.", "The magnetic order is undecided, since the lowest states are too close to rank with confidence.", "A distortion to a lower symmetry strains the crystal by up to 0.3% and shifts atoms by up to 0.03 Å, which is averaged out in the structure that is given."]}, "run_times": {"this_property": ["r²SCAN single point with electric field gradients (13 atoms, 180 k-points, spin-polarised): 73 s on 16 vCPUs (Intel Xeon)."]}}